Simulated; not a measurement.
{"formula": "KNa2NpO4", "space_group": "Fmmm", "property": "effective masses", "method": {"name": "r²SCAN without spin–orbit coupling or phonons, as the bare bands' conductivity masses, averaged over each edge's carriers at 300 K", "program": "The DFT code and BoltzTraP2 26.3.1"}, "notes": ["A carrier's mass is the harmonic mean over directions.", "The distance to the next band is the least at one k-point, among the states within 0.1 eV of the edge.", "The masses are averaged over magnetic domains.", "The moments are held in their order, which a real crystal may have lost at 300 K. Another order, even of nearly the same energy, can halve or double a heavy mass.", "Values are capped at 50 mₑ. A heavier mass is only rough, and the interpolation's noise can make it far too light.", "In reality an actinide's 5f bands are much changed by spin–orbit coupling and by correlation, which are left out, so the figures for any edge that is made of them are only a rough guide.", "The remaining notes are on the crystal's structure and ground state.", "A partly filled 5f shell has several states in r²SCAN, and a calculation can end in one that is up to 0.1 eV per atom above the lowest, with another gap and another ranking of the magnetic orders.", "The ground state's moments on neptunium are the spins alone, without the orbital moments that spin–orbit coupling brings. The real moments on neptunium, and their order, may be quite different, or they may vanish.", "r²SCAN puts the filled 5f levels of neptunium too high and the empty ones too low, so the real gap may be much wider than r²SCAN's, as it was by 1.5 to 2 eV in our tests of three dioxides.", "With spin–orbit coupling a gap in r²SCAN is usually too narrow, so it needn't be nearer the real one than the gap without.", "r²SCAN can choose the wrong magnetic order, or give one to a crystal that really has none."], "caution": "Some of these results are doubtful; see the notes after them.", "values": {"electron_mass_mₑ": 28, "electron_masses_by_direction_mₑ": {"along c": 12, "along a": 43, "along b": "over 50"}, "electron_density_of_states_mass_mₑ": 18, "effective_density_of_conduction_states_at_300_K_per_cm3": 1.9e+21, "distance_to_the_next_conduction_band_of_its_spin_eV": 0.03, "hole_mass_mₑ": 13, "hole_masses_by_direction_mₑ": {"along c": 5.3, "along a": 20, "along b": "over 50"}, "hole_density_of_states_mass_mₑ": 13, "effective_density_of_valence_states_at_300_K_per_cm3": 1.2e+21, "distance_to_the_next_valence_band_of_its_spin_eV": 0.13}, "structure": {"cell": {"a": 7.073, "b": 9.531, "c": 13.544}, "sites": [["K", "8i", 0, 0, 0.1121], ["Na", "8e", 0.25, 0.25, 0], ["Na", "8f", 0.25, 0.25, 0.25], ["Np", "8i", 0, 0, 0.3678], ["O", "8d", 0.25, 0, 0.25], ["O", "8g", 0.304, 0, 0], ["O", "16m", 0, 0.2065, 0.3719]], "relaxed_in": "r²SCAN", "starting_structure": "a calculated one, made by putting other elements into a structure from the Materials Project or the Crystallography Open Database and relaxing it with the learned potential PET-OMat"}, "ground_state": {"method": "r²SCAN", "program": "dft", "energy_above_hull_meV_per_atom": 18, "magnetic_order": "antiferromagnetic", "kind_of_order_is_decided_in_this_method": false}, "notes_on_the_results": {"notes": ["Electrons: 11.9 mₑ along c, 43.0 along a and 770 along b, with a harmonic mean of 27.7. Their density-of-states mass, with all bands and valleys, is 17.8 mₑ. At the edge's own wavevector, the next band of its spin lies 0.14 eV higher. Among the states within 0.1 eV of the edge, that vertical distance falls to about 0.03 eV.", "Holes: 5.34 mₑ along c, 19.6 along a and 960 along b, with a harmonic mean of 12.5. Their density-of-states mass, with all bands and valleys, is 13.2 mₑ. At the edge's own wavevector, the next band of its spin lies 0.27 eV lower. Among the states within 0.1 eV of the edge, that vertical distance falls to about 0.13 eV.", "The gap of these bands, 1.24 eV, is well under HSE06's, 3.31, so their edges may be other states than the real ones, or have other shapes.", "The magnetic cell is twice as large as the crystal's primitive cell. That folds the bands, so the next band can be the same one, brought from another wavevector.", "The remaining notes are on the crystal's structure and ground state.", "The magnetic order is undecided, since the lowest states are too close to rank with confidence.", "The gap depends on the order: in r²SCAN and on the same k-points, another state, with a net moment of 2.0 μB per formula unit, has a gap that is 0.15 eV narrower.", "In its magnetic order, a distortion strains the crystal by up to 0.3% and shifts atoms by up to 0.01 Å, which is averaged out in the structure that is given.", "The ground state's band edges weren't searched for again with spin–orbit coupling, so its gap with that may be too wide."], "on_the_method": {"known_error": "We have no test on magnets or on bands as narrow as its electrons' and holes', whose masses depend strongly on the functional, and whose real carriers often hop as small polarons."}}, "run_times": {"this_property": ["r²SCAN single point with band energies, 5 runs (32 atoms, 100 k-points, spin-polarised): from 4.5 min (bands at 1 k-point) to 9.3 min (bands at 320 k-points) on 16 vCPUs (Intel Xeon), summing to 34 min.", "BoltzTraP2, band interpolation and Boltzmann transport (32 atoms, 18 bands, 323 irreducible k-points): 6 s on 4 vCPUs (Intel Xeon).", "Together these used 9.0 vCPU-hours."]}}